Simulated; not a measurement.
{"formula": "Ti3Co4Al", "space_group": "P4/mmm", "property": "magnetic ground state among collinear orders", "method": {"name": "r²SCAN", "program": "dft", "known_error": "On metals of V to Ni other than oxides and halides in our tests, it told rightly whether a magnet has a net moment or is an antiferromagnet in 82 of 96, made strong magnets' net moments 14% too large on average, and gave moments to 13 of 22 that have no magnetic order. Its competing phases and elements may have used any of our builds. Put on one zero, their energies agreed within 0.13 meV per atom in nine of ten, but about one magnetic run in fifty ended in another state."}, "notes": ["The moments are spins alone, and a site's is that within a sphere whose radius is about 0.4 of its atom's shortest bond.", "A label such as Ti1 counts that element's sites, in the structure's order.", "The polarisation is averaged over about 0.1 eV.", "Moments that are too large can reverse the polarisation's sign, as they do in iron.", "r²SCAN puts the magnetic metals Cr, Fe and Co too low in energy beside many of their compounds, so one that has been made can seem unstable, most of all where that element is among its competing phases.", "In our tests r²SCAN made most magnetic metals' net moments too large, a few by over half. A weak moment can be several times too large, and even a large one may not be real."], "caution": "Some of these results are doubtful; see the notes after them.", "structure": {"cell": {"a": 4.175, "c": 5.901}, "sites": [["Ti", "1a", 0, 0, 0], ["Ti", "1b", 0, 0, 0.5], ["Ti", "1c", 0.5, 0.5, 0], ["Co", "4i", 0, 0.5, 0.247], ["Al", "1d", 0.5, 0.5, 0.5]], "relaxed_in": "r²SCAN", "starting_structure": "a calculated one from the Alexandria database"}, "values": {"magnetic_order": "ferromagnetic", "kind_of_order_is_decided_in_this_method": true, "net_moment_μB_per_formula_unit": 2.96, "magnetisation_T": 0.34, "site_moments_μB": {"Ti1": -0.4, "Ti2": -0.35, "Ti3": -0.21, "Co": 1.21}, "spin_polarisation_at_fermi_level_percent": 86, "list_of_orders": [{"order": "parallel spins", "energy_meV_per_magnetic_atom": 0}, {"order": "spins opposed in all of the Co–Co pairs at 2.92 Å, none at 2.95 Å and none at 2.99 Å", "energy_meV_per_magnetic_atom": 45}, {"order": "spins opposed in none of the Co–Co pairs at 2.92 Å, 1/4 at 2.95 Å and none at 2.99 Å", "energy_meV_per_magnetic_atom": 49}, {"order": "spins opposed in none of the Co–Co pairs at 2.92 Å, half at 2.95 Å and none at 2.99 Å", "energy_meV_per_magnetic_atom": 70}]}, "ground_state": {"method": "r²SCAN", "program": "dft", "energy_above_hull_meV_per_atom": 17}, "notes_on_the_results": {"notes": ["By their coarse meshes of k-points, the list's energies can be several meV off.", "The opposed moments on Ti are too small to count in the order's name, and over 0.5 μB they would make it ferrimagnetic.", "This is the lowest state found from 15 collinear starts. The list's distances and energies, per Co, are from rougher runs with fewer k-points, on the structure relaxed from parallel spins. With the two compared states relaxed and with the full k-points, the best other state of short period (spins opposed in none of the pairs at 2.92 Å, half at 2.95 Å and none at 2.99 Å) lies 61 meV per Co higher. An order that turns over less often, as with two layers up and two down, or unevenly, as with one spin in four, lies closer to parallel spins, at +45 meV per Co in the rougher runs, but isn't counted as the best other state. At least one more order whose period is longer than the shortest in its direction lies closer too, and isn't counted either. The list leaves out further states, from +71 up."]}}